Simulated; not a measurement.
{"formula": "Na2MnF5", "space_group": "P2_1/c", "property": "band gap", "method": {"name": "HSE06, without phonons or spin–orbit coupling", "program": "dft", "known_error": "In our tests on 44 magnetic insulators of 3d metals, HSE06 missed the measured gap, mostly an edge of absorption, by 0.7 eV on average, and was usually too wide."}, "notes": ["Excitations within a partly filled d shell can absorb light far below this gap.", "Coordinates of k are in the reciprocal axes of the conventional cell.", "The remaining notes are on the crystal's structure and ground state.", "r²SCAN+U can choose the wrong magnetic order, or give one to a crystal that really has none."], "values": {"band_gap_eV": 4.07, "gap_type": "direct", "valence_top_at": "zone-boundary point k = (0.5, 0.5, 0)", "conduction_bottom_at": "zone-boundary point k = (0.5, 0.5, 0)", "least_direct_gap_eV": 4.07, "sizes_of_the_largest_moments_within_atomic_spheres_μB": {"Mn": 3.29}}, "structure": {"cell": {"a": 7.704, "b": 5.21, "c": 10.801, "beta": 108.87}, "sites": [["Na", "4e", 0.1503, 0.0145, 0.3698], ["Na", "4e", 0.3443, 0.5637, 0.182], ["Mn", "2a", 0, 0, 0], ["Mn", "2b", 0.5, 0, 0], ["F", "4e", 0.0504, 0.6501, 0.6675], ["F", "4e", 0.11, 0.1973, 0.5728], ["F", "4e", 0.2503, 0.6709, 0.5027], ["F", "4e", 0.3787, 0.2147, 0.8615], ["F", "4e", 0.4957, 0.749, 0.8767]], "relaxed_in": "r²SCAN+U (U = 1.7 eV on Mn)", "starting_structure": "a calculated one from the Materials Project"}, "ground_state": {"method": "r²SCAN+U", "program": "dft", "energy_above_hull_meV_per_atom": 0, "band_gap_eV": 2.23, "magnetic_order": "antiferromagnetic"}, "notes_on_the_results": {"notes": ["The conduction bands are as low at the zone-boundary point k = (0, 0.5, 0.5), to within 0.01 eV."]}, "run_times": {"this_property": ["HSE06 single point with band energies (32 atoms, 18 k-points, bands at 6 k-points, spin-polarised): 95 s on 16 vCPUs (AMD EPYC)."]}}